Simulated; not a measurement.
{"formula": "Ca2B5O9Cl·H2O", "space_group": "Cc", "property": "spin–orbit splittings at the band edges", "method": {"name": "r²SCAN with spin–orbit coupling", "program": "dft", "known_error": "In our tests on 11 semiconductors with no atom heavier than tellurium, r²SCAN's split-off energies were typically 5% under the measured ones (in Carrier and Wei, arXiv:cond-mat/0403409), while its gaps are usually too narrow, and its spin splittings have had only one test against measurement (Sakano et al., arXiv:1205.3005)."}, "notes": ["The bands, and so the gap, were made self-consistent with spin–orbit coupling, with no atom moved.", "Coordinates of k are in the reciprocal axes of the conventional cell.", "The remaining notes are on the crystal's structure and ground state.", "The gap in r²SCAN is typically 20 to 30% too narrow, by our tests."], "values": {"r²SCAN_gap_without_the_coupling_eV": 6.09, "r²SCAN_gap_with_the_coupling_eV": 6.09, "valence_top_at": "near k = (0.64, 0, −0.25)", "conduction_bottom_at": "Γ", "valence_spin_splitting_meV": 0, "conduction_spin_splitting_meV": 0, "conduction_spin_splitting_coefficient_α_eV_Å": "under 0.05"}, "structure": {"cell": {"a": 6.302, "b": 11.331, "c": 11.432, "beta": 89.9}, "sites": [["Ca", "4a", 0, 0.0258, 0], ["Ca", "4a", 0.1592, 0.2507, 0.725], ["H", "4a", 0.1222, 0.482, 0.2654], ["H", "4a", 0.4043, 0.0367, 0.2378], ["B", "4a", 0.0422, 0.4655, 0.9948], ["B", "4a", 0.1693, 0.2648, 0.0604], ["B", "4a", 0.2016, 0.2571, 0.2853], ["B", "4a", 0.3059, 0.2011, 0.4871], ["B", "4a", 0.4814, 0.1871, 0.9495], ["O", "4a", 0.0561, 0.4519, 0.7268], ["O", "4a", 0.0881, 0.2212, 0.5163], ["O", "4a", 0.1064, 0.4239, 0.4656], ["O", "4a", 0.2032, 0.3872, 0.0162], ["O", "4a", 0.2608, 0.1786, 0.979], ["O", "4a", 0.2741, 0.253, 0.174], ["O", "4a", 0.336, 0.0708, 0.4962], ["O", "4a", 0.3589, 0.2387, 0.3669], ["O", "4a", 0.4424, 0.2627, 0.5709], ["O", "4a", 0.499, 0.2152, 0.8198], ["Cl", "4a", 0.0547, 0.0087, 0.7499]], "relaxed_in": "r²SCAN", "starting_structure": "a measured one from the Crystallography Open Database"}, "ground_state": {"method": "r²SCAN", "program": "dft", "energy_above_hull_meV_per_atom": 0, "magnetic_order": "none"}, "notes_on_the_results": {"notes": ["Without the coupling, neither edge is a threefold level that lies clear of the other bands, so no split-off energy is given.", "Spins at the valence edge: the band's two branches lie within 1 meV of each other. The edge is a valley away from the k-points at which time reversal makes them meet, so it has no linear coefficient.", "Spins at the conduction edge: the band's two branches lie within 1 meV of each other. Near Γ they have no splitting that is linear in k, or one with a coefficient under 0.05 eV Å."]}, "run_times": {"this_property": ["r²SCAN+SOC single point with band energies (40 atoms, 24 k-points, with a search for the band edges over many further k-points): 1.9 min on 16 vCPUs (AMD EPYC)."]}}